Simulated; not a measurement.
{"formula": "Y3Cu4Ge4", "space_group": "Immm", "property": "relaxed structure and formation energy", "method": {"name": "r²SCAN", "program": "dft", "known_error": "On alloys and other crystals with few anions or none in our tests, it missed measured formation enthalpies by 0.05 eV per atom and volumes by 1.5% on average."}, "notes": ["A learned potential took the relaxation's first steps, and DFT finished it. No distortion of lower symmetry was looked for, except any that an order of spins or orbitals brings, so the crystal may be unstable against one.", "The hull is built from a list of measured and predicted phases of these elements, in the same method. Most of those were relaxed by a learned potential and then loosely by DFT, which in a few left the potential's cell as it was.", "In our tests the cohesive energies of 22 transition metals missed by 0.4 eV per atom on average, and a compound carries its elements' errors in proportion.", "The states at the Fermi level are averaged over about 0.1 eV.", "A label such as Y1 counts that element's sites, in the structure's order.", "The formation energy is relative to hcp Y (ferromagnetic in r²SCAN, unlike the real metal; the moments lower it by about 40 meV per atom), fcc Cu and diamond Ge.", "Our list of phases has no other structure of this formula, so none was compared."], "values": {"formation_energy_eV_per_atom": -0.689, "energy_above_hull_meV_per_atom": 0, "cohesive_energy_eV_per_atom": 4.64, "band_gap_eV": 0.0, "states_at_fermi_level_per_eV_per_atom": 0.19, "unenhanced_sommerfeld_coefficient_mJ_per_K2_per_mol_of_atoms": 0.46, "density_g_per_cm3": 7.0, "volume_Å3_per_atom": 17.5, "magnetic_order": "none", "dimensions_of_bonding": 3, "is_polar": false, "nearest_neighbours_Å": {"Cu–Ge": 2.47, "Y–Ge": 2.93}, "neighbours": {"Y1": "6 Ge (4 at 2.93 and 2 at 3.01 Å) and 8 Cu at 3.38 Å", "Y2": "6 Ge (2 at 2.97 and 4 at 3.05 Å), 6 Cu (4 at 2.99 and 2 at 3.05 Å) and 1 Y at 3.64 Å [2 more Ge at 3.52 Å]", "Cu": "4 Ge (1 at 2.47, 2 at 2.53 and 1 at 2.61 Å), 1 Cu at 2.49 Å and 5 Y (2 at 2.99, 1 at 3.05 and 2 at 3.38 Å) [2 more Cu at 3.19 Å]", "Ge1": "2 Cu at 2.47 Å, 1 Ge at 2.52 Å and 6 Y (2 at 2.93 and 4 at 3.05 Å)", "Ge2": "6 Cu (4 at 2.53 and 2 at 2.61 Å) and 3 Y (2 at 2.97 and 1 at 3.01 Å) [2 more Y at 3.52 Å]"}, "lowest_mixture_of_other_formulas": [{"formula": "YCuGe", "space_group": "P6_3/mmc", "share_of_atoms": 0.545, "formation_energy_eV_per_atom": -0.766, "structure_is_by_analogy": true}, {"formula": "YCu2Ge2", "space_group": "I4/mmm", "share_of_atoms": 0.455, "formation_energy_eV_per_atom": -0.552, "structure_is_from": "the Materials Project"}], "energy_above_that_mixture_meV_per_atom": -21}, "structure": {"cell": {"a": 4.185, "b": 6.62, "c": 13.892}, "sites": [["Y", "2a", 0, 0, 0], ["Y", "4j", 0.5, 0, 0.3689], ["Cu", "8l", 0, 0.312, 0.3317], ["Ge", "4h", 0, 0.1903, 0.5], ["Ge", "4i", 0, 0, 0.2167]], "relaxed_in": "r²SCAN", "before_relaxation": {"source": "a calculated one from the Materials Project", "space_group": "Immm", "cell": {"a": 4.224, "b": 6.666, "c": 13.974}, "sites": [["Y", "2a", 0, 0, 0], ["Y", "4j", 0.5, 0, 0.3705], ["Cu", "8l", 0, 0.31, 0.3306], ["Ge", "4h", 0, 0.1914, 0.5], ["Ge", "4i", 0, 0, 0.2165]]}}, "notes_on_the_results": {"notes": ["The relaxed crystal is itself among the listed phases, one from the Materials Project, and the Materials Project or the COD lists a sample in its space group.", "No lower state came from starting with parallel spins."]}, "run_times": {"relaxation_and_ground_state": ["r²SCAN single point, 5 runs (11 atoms): from 7 s (200 k-points, light settings) to 92 s (200 k-points, spin-polarised, light settings) on 4 vCPUs, summing to 2.6 min.", "r²SCAN relaxation (11 atoms, 192 k-points, 6 steps): 32 s on 16 vCPUs (AMD EPYC).", "r²SCAN single point with band energies (11 atoms, 240 k-points, bands at 193 k-points): 18 s on 16 vCPUs (AMD EPYC).", "Together these used 24 vCPU-minutes."]}}